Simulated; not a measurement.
{"formula": "MgZnSe2", "space_group": "Pmn2_1", "property": "Seebeck coefficient against doping and temperature", "of": {"carriers": "electrons"}, "method": {"name": "Boltzmann equation at a constant relaxation time, on HSE06's bands with spin–orbit coupling, as our own script fitted them to its levels and r²SCAN's", "program": "The DFT code and BoltzTraP2 26.3.1", "known_error": "In our only tests with gaps over 1 eV in r²SCAN, on three oxides and TiCoSb, whose gaps reach 2.2 eV, it fell short of all 14 measured coefficients, typically by a third. Our checks add no k-points between the lines that a note describes, so a value can occasionally be off by several times what they show, above all where many bands cross near an edge, as in a supercell."}, "notes": ["Each mass is that of one parabolic band with as many electrons and the same conductivity or Seebeck coefficient.", "The values without an axis are for grains of all orientations side by side.", "While one sign of carrier conducts, the coefficient depends on how the relaxation time changes with energy, and not on its length. The second set of values has scattering in proportion to the density of states, which in doped crystals missed measurements by more, nearly always falling short, and sometimes had the wrong sign.", "The highest power factor is sought among the dopings of 10¹⁷ to 10²¹ per cm³ that give the coefficient the carriers' own sign, and leave the Fermi level within 0.5 eV of the gap.", "Doping only moves the Fermi level in the static crystal's bands, which is crude at 10²¹ per cm³. Phonon drag and polarons are left out, and whether the crystal can be so doped or so heated isn't calculated.", "The remaining notes are on the crystal's structure and ground state.", "The gap in r²SCAN+rVV10 is typically 20 to 30% too narrow, by our tests."], "caution": "Some of these results are doubtful; see the notes after them.", "values": {"net_doping_per_cm3": [1e+18, 1e+19, 1e+20, 1e+21], "seebeck_coefficient_microvolt_per_K": {"300 K": [-270, -104, -27, null], "600 K": [-360, -175, -53, null], "900 K": [-415, -224, -79, null]}, "seebeck_coefficient_with_scattering_by_density_of_states_microvolt_per_K": {"300 K": [-225, -70, -10, null], "600 K": [-309, -129, -22, null], "900 K": [-360, -172, -36, null]}, "seebeck_coefficient_by_axis_microvolt_per_K": {"a": {"300 K": [-270, -104, -27, null], "600 K": [-360, -176, -54, null], "900 K": [-415, -225, -80, null]}, "b": {"300 K": [-270, -104, -26, null], "600 K": [-360, -175, -53, null], "900 K": [-414, -224, -78, null]}, "c": {"300 K": [-270, -104, -27, null], "600 K": [-360, -175, -53, null], "900 K": [-415, -224, -78, null]}}, "conductivity_over_relaxation_time_1e18_per_ohm_m_s": {"300 K": [0.16, 1.5, 12, null], "600 K": [0.15, 1.4, 12, null], "900 K": [0.14, 1.4, 12, null]}, "conductivity_over_relaxation_time_by_axis_1e18_per_ohm_m_s": {"a": {"300 K": [0.17, 1.6, 13, null], "600 K": [0.16, 1.5, 13, null], "900 K": [0.15, 1.5, 13, null]}, "b": {"300 K": [0.15, 1.4, 12, null], "600 K": [0.14, 1.4, 11, null], "900 K": [0.14, 1.3, 11, null]}, "c": {"300 K": [0.15, 1.5, 12, null], "600 K": [0.15, 1.4, 12, null], "900 K": [0.14, 1.4, 11, null]}}, "fermi_level_above_the_conduction_band_bottom_eV": {"300 K": [-0.01, 0.09, 0.39, null], "600 K": [-0.08, 0.06, 0.38, null], "900 K": [-0.18, 0.02, 0.37, null]}, "conductivity_mass_in_electron_masses": {"300 K": [0.18, 0.19, 0.23, null], "600 K": [0.19, 0.19, 0.24, null], "900 K": [0.2, 0.2, 0.24, null]}, "seebeck_mass_in_electron_masses": {"300 K": [0.17, 0.18, 0.19, null], "600 K": [0.18, 0.18, 0.19, null], "900 K": [0.18, 0.18, 0.2, null]}, "highest_power_factor_over_relaxation_time_1e10_W_per_m_K2_s": {"300 K": 1.7, "600 K": 4.6, "900 K": 8.3}, "doping_at_that_power_factor_per_cm3": {"300 K": 6e+18, "600 K": 2e+19, "900 K": 3e+19}, "seebeck_coefficient_at_that_power_factor_microvolt_per_K": {"300 K": -132, "600 K": -136, "900 K": -136}, "gap_of_these_bands_eV": 2.87}, "structure": {"cell": {"a": 4.08, "b": 8.203, "c": 5.783}, "sites": [["Mg", "2a", 0, 0.1315, 0], ["Zn", "2a", 0, 0.6188, 0.004], ["Se", "2a", 0, 0.3832, 0.264], ["Se", "2a", 0, 0.8679, 0.2374]], "relaxed_in": "r²SCAN+rVV10", "starting_structure": "a calculated one from the Alexandria database"}, "ground_state": {"method": "r²SCAN+rVV10", "program": "dft", "energy_above_hull_meV_per_atom": 25, "magnetic_order": "none"}, "notes_on_the_results": {"notes": ["The bands are r²SCAN's, corrected by a fit to HSE06's own levels at 50 k-points. Near the edges the fit misses a point that is left out of it by about 2 meV, on average.", "The bands have a gap of 2.87 eV, against a gap of 2.43 eV in r²SCAN with spin–orbit coupling.", "Within 0.3 eV of their bottom, the conduction bands have minima at Γ (one valley).", "The sums count the calculated bands' states within 1.2 eV of the band edges, with BoltzTraP2's limit on the Fermi function's argument (fd._FD_XMAX) set to 60. For the second set, our script finds the mean squared velocity at each energy in bins of 0.005 meV, on up to eight randomly shifted k-meshes.", "BoltzTraP2 interpolated the bands from 477 k-points that symmetry leaves distinct, and misses further points near the edges by about 1 meV. The crystal's lattice planes lie up to 8.2 Å apart, so each k-point near a band edge was put on a line of 12 across the zone, at right angles to those planes. As a check, the sums were repeated with lines of half as many, and with a Fourier series that is smoother from one line to the next, each time with other random shifts. That changes the given tables of Seebeck coefficients and conductivities by 1% or less, with a coefficient's size taken as at least 86 μV/K and at most 500.", "A null Seebeck coefficient at one doping is where the Fermi level would lie over 0.5 eV beyond the gap, which wasn't calculated."]}, "run_times": {"this_property": ["r²SCAN single point, 2 runs (8 atoms): 10 s (48 k-points) and 13 s (210 k-points) on 4 vCPUs.", "r²SCAN single point with band energies, 2 runs (8 atoms, 48 k-points): 6 s (bands at 4 k-points) and 13 s (bands at 87 k-points) on 4 vCPUs (AMD EPYC).", "r²SCAN+SOC single point with band energies, 6 runs (8 atoms, 48 k-points): from 26 s (bands at 48 k-points) to 60 s (bands at 93 k-points) on 16 vCPUs, summing to 4.2 min.", "r²SCAN+SOC single point with band energies, 2 runs (8 atoms, 48 k-points): 27 s (bands at 4 k-points) and 34 s (bands at 9 k-points) on 4 vCPUs (AMD EPYC).", "Gaussian-process model of a hybrid's correction to the bands, 3 runs: 1 to 2 s each on 4 vCPUs (AMD EPYC), summing to 4 s.", "HSE06+SOC single point with band energies, 2 runs (8 atoms, 16 k-points, light settings): 3.2 min (bands at 23 k-points) and 3.2 min (bands at 18 k-points) on 16 vCPUs (AMD EPYC).", "BoltzTraP2, band interpolation and Boltzmann transport, 3 runs (8 atoms, 16 bands): from 30 s to 40 s (both of those: 477 irreducible k-points) on 4 vCPUs (AMD EPYC), summing to 1.8 min.", "BoltzTraP2, band interpolation and search for valleys (8 atoms, 16 bands, 204 irreducible k-points): 10 s on 4 vCPUs (AMD EPYC).", "Together these used 3.1 vCPU-hours."]}}